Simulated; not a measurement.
{"property": "XPS core-level shifts at a defect", "host": "anatase TiO₂", "formula": "TiO2", "space_group": "I4_1/amd", "defect": "N on a site of O", "symbol": "N_O(-1)", "charge": -1, "series": ["Core-level shifts of the host's atoms around a guest on a site of O in anatase TiO₂"], "method": "Every value is calculated by DFT, and not measured, in the plane-wave PAW program VASP 6.6.1. The cell has 162 sites, on a lattice from r²SCAN in our DFT code, with one mean-value k-point, a cutoff of 410 eV and the PAW files N, O and Ti_sv. The start is the lowest state of this charge in an earlier search of many sites, shapes and spins, in r²SCAN and HSE06. Its relaxation is in the meta-GGA r²SCAN, as a closed shell. That state's bonds, charges and core levels are used to choose at most three atoms, within 5.5 Å of the defect. On that structure, r²SCAN, the screened hybrid HSE06 and the GGA PBEsol give each one's binding energy as the difference of two total energies (ΔSCF), without and with a whole core hole. Its electron leaves the cell, the valence electrons relax, and the atoms and the other core electrons are held. The hole has no spin, and there is no spin–orbit coupling. Such an energy holds a constant of the PAW file, so only its shift is given, from a reference in the same supercell. Our own code aligns each cell with the perfect one by its far atoms' core levels, and takes out the potential of a charged defect's images, as Kumagai and Oba's point charges (Phys. Rev. B 89, 195205) in the crystal's calculated static permittivity. Bader charges are from critic2, with the smooth valence density summed in the whole density's basins, so they can differ from all-electron ones. The warm-ups start from neutral atoms' density, which in a charged cell draws a harmless warning from VASP's mixer (BRMIX).", "definitions": "A positive shift is to a higher binding energy. It's that between two peaks of one sample, with one Fermi level, in the limit of few defects. A defect that moves the Fermi level also moves all the peaks together, which isn't counted. A charged defect's own potential is counted, with no screening by free carriers or by a nearby defect of the other sign. The initial-state part is from the Kohn–Sham core level in the ground state, and the screening part is the rest, which is negative where the electrons screen the hole better than at the reference. The final state is the one that an SCF with a closed shell reached, and there are no satellites, widths or intensities. Few atoms lie beside a dilute defect, so a shift doesn't show that its peak could be seen. A small v is a vacancy.", "lab_check": "This method missed its lab check, whose mark was a mean miss of 25%. On 36 shifts of a host's atom with one or two known bonds changed, r²SCAN's mean miss was 0.63 eV, or 56% of the measured shifts' mean size (59% in HSE06 and 52% in PBEsol). Of the 34 that were measured at 0.3 eV or more, it gave 33 the right sign and 1 almost no shift, but it gave the smaller shift of Si–H in silicon the wrong sign. All are lines of O, C, Si, Ge or As, so no metal's line was checked, and none was measured at a lone defect in a bulk crystal. They are of the same bond at a surface, at an interface or in a film, where its strain, screening and charge differ. Our shift was too large in 13 of the 14 where our defect was charged (mostly O–H), and too small in 15 of the 22 where it was neutral. On 6 shifts between two forms of a guest, mostly in heavily doped or implanted samples, r²SCAN's mean miss was 2.55 eV (89%), with every sign right. Most of that miss is from two shifts in SiO₂ between forms of opposite charge, which it made about 2.5 times too large.", "known_error": "In our tests in r²SCAN, a cell about twice as large moved 35 shifts at 16 charged defects by a mean 0.02 eV (1.5% of their mean size) and at most 0.08, and 12 shifts at 6 neutral ones by a mean 0.04 eV (6%) and at most 0.15, at a deep defect in silicon. A cutoff of 600 eV with harder PAW files for the light elements moved 20 shifts by a mean 0.01 eV (0.7%). Like atoms' core levels in the perfect cells differ by up to 0.04 eV, and mostly by under 0.01, so a shift of under 0.1 eV means little. Searching 61 defects again, with three times the random moves, found a lower state at 7 of their 183 stable charges (4%).", "notes": ["N's own line isn't given, as this defect is the reference for N's other forms in this crystal."], "lines": [{"line": "Ti 2p", "atom": "Ti4", "which": "the Ti whose bonds the defect changes most, or one of several such, which is on or near a site of its own, 1.9 Å from the nearest part of the defect", "neighbours_in_r²SCAN": "1 N at 1.92 Å and 5 O at 1.94 to 2.12 Å", "Bader_charge_in_r²SCAN_e": 2.25, "against": "the line of Ti in the perfect crystal", "shift_eV": {"r²SCAN": -0.7, "HSE06": -0.85, "PBEsol": -0.61}, "agreement_between_methods": "The three methods agree on the sign. They span 0.24 eV, or 33% of their mean size.", "parts_in_r²SCAN_eV": {"initial_state": -0.61, "screening": -0.09}, "alignment_and_images_included_in_r²SCAN_eV": -0.05, "reference_sites_in_r²SCAN": [{"neighbours": "6 O at 1.93 to 1.99 Å", "Bader_charge_e": 2.33}]}, {"line": "O 1s", "atom": "O19", "which": "of the O at and around the defect, the one with the largest initial-state shift, which is on or near a site of its own, 4.0 Å from the nearest part of the defect", "neighbours_in_r²SCAN": "3 Ti at 1.89 to 2.12 Å", "Bader_charge_in_r²SCAN_e": -1.16, "against": "the line of O in the perfect crystal", "shift_eV": {"r²SCAN": -0.21, "HSE06": -0.24, "PBEsol": -0.19}, "agreement_between_methods": "The three methods agree on the sign. They span 0.05 eV, or 23% of their mean size.", "parts_in_r²SCAN_eV": {"initial_state": -0.19, "screening": -0.02}, "alignment_and_images_included_in_r²SCAN_eV": -0.04, "reference_sites_in_r²SCAN": [{"neighbours": "3 Ti at 1.93 to 1.99 Å", "Bader_charge_e": -1.16}]}], "structure_in_r²SCAN": {"shape": "One N lies on a 3-fold site of O, with 3 Ti at 1.88 to 1.92 Å.", "largest_force_eV_per_Å": 0.02, "triplet_above_the_closed_shell_at_this_structure_and_k_point_eV": 2.44, "nearest_and_most_shifted_atoms": {"columns": "atom, x, y and z (Å from the defect's middle), Bader charge (e), and initial-state shift (eV; O 1s and Ti 2p) from its own site in the perfect crystal, or for one of the defect's own atoms from its reference", "rows": ["N1 0.000 0.000 0.000 -1.32 –", "Ti2 1.841 0.002 0.375 +2.25 -0.60", "Ti3 -1.842 0.002 0.374 +2.25 -0.60", "Ti4 0.001 0.002 -1.916 +2.25 -0.61", "O5 1.920 0.004 -1.622 -1.17 -0.12", "O6 -1.919 0.004 -1.623 -1.17 -0.12", "O7 -1.924 -1.897 0.803 -1.17 -0.08", "O8 1.926 -1.897 0.805 -1.17 -0.08", "O9 -1.924 1.901 0.804 -1.17 -0.08", "O10 1.925 1.901 0.805 -1.17 -0.08", "O11 1.893 0.003 2.393 -1.17 -0.11", "O12 -1.895 0.004 2.391 -1.17 -0.11", "O13 -0.001 -1.884 -2.421 -1.17 -0.10", "O14 -0.001 1.888 -2.421 -1.17 -0.10", "O15 0.001 -1.888 3.188 -1.17 -0.06", "O16 0.000 1.896 3.190 -1.17 -0.04", "O17 3.815 0.002 -0.036 -1.17 -0.19", "O18 -3.816 0.002 -0.038 -1.17 -0.19", "O19 -0.001 0.002 -4.041 -1.16 -0.19", "Ti20 -3.786 0.001 -1.994 +2.32 -0.15", "Ti21 3.788 0.001 -1.995 +2.32 -0.14"]}, "primitive_cell_Å": ["-3.7775 0.0000 0.0000", "0.0000 -3.7775 0.0000", "1.8888 1.8888 4.7904"], "supercell_matrix": [[2, -1, 2], [1, -2, -2], [4, 1, 1]], "nearest_image_Å": 12.8}, "run_times": ["r²SCAN relaxation in VASP, with core levels, a triplet's single point and Bader charges (162 atoms): 1,021 s on 16 vCPUs (AMD EPYC).", "r²SCAN relaxation of the perfect cell in VASP, with core levels and Bader charges (162 atoms): 393 s on 16 vCPUs (AMD EPYC).", "r²SCAN single point in VASP, and its Bader charges in critic2, 2 runs (162 atoms): 300 to 346 s each on 16 vCPUs (AMD EPYC).", "r²SCAN single points without a core hole and with each, in VASP, from a semilocal warm-up, 3 runs (162 atoms): 614 to 1,148 s each on 16 vCPUs (AMD EPYC, Intel Xeon).", "HSE06 single point without a core hole, in VASP, from a semilocal warm-up, 2 runs (162 atoms): 1,443 to 2,221 s each on 16 vCPUs (AMD EPYC, Intel Xeon).", "HSE06 single point with a core hole, in VASP, from a semilocal warm-up, 4 runs (162 atoms): 1,610 to 3,874 s each on 16 vCPUs (AMD EPYC, Intel Xeon).", "PBEsol single points without a core hole and with each, in VASP, from a semilocal warm-up, 3 runs (162 atoms): 368 to 609 s each on 16 vCPUs (AMD EPYC).", "PBEsol single point without a core hole, in VASP, from a semilocal warm-up (162 atoms): 159 s on 16 vCPUs (AMD EPYC)."]}